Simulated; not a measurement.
{"formula": "Cu3VTe2S2", "space_group": "Cmm2", "property": "Seebeck coefficient against doping and temperature", "of": {"carriers": "holes"}, "method": {"name": "Boltzmann equation at a constant relaxation time, on HSE06's bands with spin–orbit coupling, as our own script fitted them to its levels and r²SCAN's", "program": "The DFT code and BoltzTraP2 26.3.1", "known_error": "In our tests on 16 doped crystals with gaps under 1 eV in r²SCAN, it missed 66 measured coefficients by 20 μV/K in the median, and nine in ten by under 70."}, "notes": ["BoltzTraP2 interpolated the bands from 518 k-points that symmetry leaves distinct, and misses further points near the edges by about 3 meV.", "Each mass is that of one parabolic band with as many holes and the same conductivity or Seebeck coefficient. Those are of the holes alone, and count the undoped crystal's own among them.", "The values without an axis are for grains of all orientations side by side.", "While one sign of carrier conducts, the coefficient depends on how the relaxation time changes with energy, and not on its length. The second set of values has scattering in proportion to the density of states, which in doped crystals missed measurements by more, nearly always falling short, and sometimes had the wrong sign.", "Doping only moves the Fermi level in the static crystal's bands, which is crude at 10²¹ per cm³. Phonon drag and polarons are left out, and whether the crystal can be so doped or so heated isn't calculated.", "The remaining notes are on the crystal's structure and ground state.", "r²SCAN puts Cu's and Ag's filled d levels too high, so such a compound's gap is typically 0.6 to 1.1 eV too narrow, and can close."], "caution": "Some of these results are doubtful; see the notes after them.", "structure": {"cell": {"a": 7.799, "b": 8.202, "c": 5.62}, "sites": [["Cu", "2a", 0, 0, 0], ["Cu", "4c", 0.25, 0.25, 0.4624], ["V", "2a", 0, 0, 0.4808], ["Te", "4d", 0.2679, 0, 0.7401], ["S", "4e", 0, 0.2193, 0.2539]], "relaxed_in": "r²SCAN", "starting_structure": "a calculated one, made by putting other elements into a structure from the Materials Project or the Crystallography Open Database and relaxing it with the learned potential PET-OMat"}, "values": {"seebeck_coefficient_microvolt_per_K": null}, "ground_state": {"method": "r²SCAN", "program": "dft", "energy_above_hull_meV_per_atom": 5, "magnetic_order": "none"}, "notes_on_the_results": {"notes": ["The fit to HSE06's levels misses by more than our check allows. So the figures are only a guide, and aren't counted as this crystal's values.", "The bands are r²SCAN's, corrected by a fit to HSE06's own levels at 62 k-points. Near the edges the fit misses a point that is left out of it by about 36 meV, on average.", "The bands have a gap of 1.20 eV, against a gap of 0.63 eV in r²SCAN with spin–orbit coupling.", "Within 0.3 eV of their top, the valence bands have maxima at the zone-boundary point k = (0, 1, 0.5) (one valley) and at the zone-boundary point k = (0, 1, 0.5) (one valley, 0.28 eV lower). Here k is in the reciprocal axes of the conventional cell. Near the conduction band's bottom the fit misses one of HSE06's own levels by 111 meV. Valleys with a barrier of under 15 meV between them count as one.", "The undoped values hang on the gap, and the coefficient above all on the assumption that electrons and holes have the same relaxation time. At 300 and 600 K the gap is too wide for the sums to give them.", "The highest power factor is sought among the dopings of 10¹⁷ to 10²¹ per cm³ that give the coefficient the carriers' own sign, and leave the Fermi level within 0.5 eV of the gap. At 900 K it is still rising at one of those limits. At 300 and 600 K its coefficient is under 100 μV/K in size, so the carriers' own conduction of heat would leave a poor thermoelectric."]}, "run_times": {"this_property": ["r²SCAN+SOC single point with band energies, 9 runs (8 atoms, 96 k-points): from 13 s (bands at 14 k-points) to 39 s (bands at 117 k-points) on 16 vCPUs (AMD EPYC), summing to 4.0 min.", "Gaussian-process model of a hybrid's correction to the bands, 5 runs: 1 to 6 s each on 4 vCPUs (AMD EPYC), summing to 18 s.", "HSE06+SOC single point with band energies, 4 runs (8 atoms, 3×3×3 k-mesh, light settings): from 1.7 min (bands at 12 k-points) to 2.6 min (bands at 18 k-points) on 16 vCPUs (AMD EPYC), summing to 8.0 min.", "BoltzTraP2, band interpolation and Boltzmann transport (8 atoms, 16 bands, 518 irreducible k-points): 25 s on 4 vCPUs (AMD EPYC).", "BoltzTraP2, band interpolation and search for valleys (8 atoms, 16 bands, 518 irreducible k-points): 22 s on 4 vCPUs (AMD EPYC).", "Together these used 3.3 vCPU-hours."]}}